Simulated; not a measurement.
{"formula": "SrAuIn", "space_group": "Pnma", "property": "relaxed structure and formation energy", "method": {"name": "r²SCAN", "program": "our DFT code", "known_error": "On alloys and other crystals with few anions or none in our tests, it missed measured formation enthalpies by 0.05 eV per atom and volumes by 1.5% on average. Its competing phases and elements may have used one too. Put on one zero, their energies agreed within 0.13 meV per atom in nine of ten, but about one magnetic run in fifty ended in another state."}, "notes": ["A learned potential took the relaxation's first steps, and DFT finished it. No distortion of lower symmetry was looked for, except any that an order of spins or orbitals brings, so the crystal may be unstable against one.", "The values with spin–orbit coupling rest on a further run, with no atom moved. All the others leave it out. In our tests on six compounds, our DFT code and VASP differed by 0.01 eV per atom on average in the coupling's effect on the formation energy.", "The hull is built from a list of measured and predicted phases of these elements, in the same method. Most of those were relaxed by a learned potential and then loosely by DFT, which in a few left the potential's cell as it was.", "In our tests the cohesive energies of 22 transition metals missed by 0.4 eV per atom on average, and a compound carries its elements' errors in proportion.", "The states at the Fermi level are averaged over about 0.1 eV.", "Our list of phases has no other structure of this formula, so none was compared."], "structure": {"cell": {"a": 7.728, "b": 4.798, "c": 8.504}, "sites": [["Sr", "4c", 0.0256, 0.25, 0.1831], ["Au", "4c", 0.2834, 0.25, 0.884], ["In", "4c", 0.1548, 0.25, 0.5663]], "relaxed_in": "r²SCAN", "before_relaxation": {"source": "a calculated one from the Materials Project", "space_group": "Pnma", "cell": {"a": 7.747, "b": 4.804, "c": 8.51}, "sites": [["Sr", "4c", 0.0238, 0.25, 0.1845], ["Au", "4c", 0.2855, 0.25, 0.8858], ["In", "4c", 0.157, 0.25, 0.5674]]}}, "values": {"formation_energy_eV_per_atom": -0.746, "energy_above_hull_meV_per_atom": 0, "cohesive_energy_eV_per_atom": 3.28, "band_gap_eV": 0.0, "states_at_fermi_level_per_eV_per_atom": 0.4, "unenhanced_sommerfeld_coefficient_mJ_per_K2_per_mol_of_atoms": 0.93, "density_g_per_cm3": 8.41, "volume_Å3_per_atom": 26.28, "magnetic_order": "none", "formation_energy_with_spin_orbit_eV_per_atom": -0.757, "band_gap_with_spin_orbit_eV": 0.0, "states_at_fermi_level_with_spin_orbit_per_eV_per_atom": 0.4, "dimensions_of_bonding": 3, "is_polar": false, "nearest_neighbours_Å": {"Au–In": 2.88, "Sr–Au": 3.23}, "neighbours": {"Sr": "5 Au (1 at 3.23, 2 at 3.29 and 2 at 3.43 Å), 6 In at 3.41 to 3.58 Å and 4 Sr (2 at 3.95 and 2 at 4.03 Å)", "Au": "4 In (1 at 2.88 and 3 at 2.90 Å) and 5 Sr (1 at 3.23, 2 at 3.29 and 2 at 3.43 Å)", "In": "4 Au (1 at 2.88 and 3 at 2.90 Å), 6 Sr at 3.41 to 3.58 Å and 2 In at 3.57 Å [distorted cuboctahedron]"}, "lowest_mixture_of_other_formulas": [{"formula": "Sr3Au4In4", "space_group": "Immm", "share_of_atoms": 0.407, "formation_energy_eV_per_atom": -0.697, "structure_is_from": "Alexandria"}, {"formula": "Sr3Au2In4", "space_group": "C2/m", "share_of_atoms": 0.333, "formation_energy_eV_per_atom": -0.689, "structure_is_from": "Alexandria"}, {"formula": "Sr3Au3In", "space_group": "Pnma", "share_of_atoms": 0.259, "formation_energy_eV_per_atom": -0.78, "structure_is_by_analogy": true}], "energy_above_that_mixture_meV_per_atom": -30}, "notes_on_the_results": {"notes": ["The formation energy is relative to fcc Sr (ferromagnetic in r²SCAN, unlike the real metal; the moments lower it by about 8 meV per atom), fcc Au and tetragonal In.", "The relaxed crystal is itself among the listed phases, one from the Materials Project, and the Materials Project or the COD lists a sample in its space group.", "No lower state came from starting with parallel spins."]}, "run_times": {"relaxation_and_ground_state": ["Our DFT code, r²SCAN single point, 4 runs (12 atoms): from 15 s (108 k-points, light settings) to 25 s (108 k-points, spin-polarised, light settings) on 4 vCPUs (AMD EPYC), summing to 84 s.", "Our DFT code, r²SCAN single point (12 atoms, 300 k-points): 12 s on 16 vCPUs (AMD EPYC).", "Our DFT code, r²SCAN relaxation (12 atoms, 128 k-points, 6 steps): 15 s on 16 vCPUs (AMD EPYC).", "Our DFT code, r²SCAN single point with band energies (12 atoms, 144 k-points, bands at 156 k-points): 13 s on 16 vCPUs (AMD EPYC).", "Our DFT code, r²SCAN single point with density of states (12 atoms, 72 k-points, 576-point k-mesh for the density of states): 12 s on 16 vCPUs (AMD EPYC).", "Our DFT code, r²SCAN+SOC single point with density of states (12 atoms, 72 k-points, 576-point k-mesh for the density of states): 45 s on 16 vCPUs (AMD EPYC).", "Together these used 31 vCPU-minutes."]}}